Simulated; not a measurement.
{"property": "adsorption energy", "adsorbate": "Si2H6", "adsorbate_name": "disilane", "adsorbate_formula": "H6Si2", "surface": "a free monolayer of MoS₂", "series": ["Adsorption of Si2H6 on layered materials, changing the material"], "definition": "The energy of the slab with one adsorbate, less those of the relaxed clean slab and the free adsorbate, so that a negative one means binding. It has no zero-point, thermal or spin–orbit term.", "method": "Plane-wave PAW DFT, with a dipole correction and Gaussian smearing of 0.01 eV, extrapolated to none. r²SCAN+rVV10 relaxed the slabs at a cutoff of 570 eV with a shifted 2×2 mesh. rev-vdW-DF2, RPBE-D3, HSE06-D3 and ωB97M-V are self-consistent single points on those structures, at 510 eV (570 for ωB97M-V). D3 is the dftd3 library's, with zero damping for RPBE and Becke–Johnson damping for HSE06. The free adsorbate is in a box, at Γ. The DFT code's cutoffs are the middle of a smooth edge, and its single points have its search for lower electronic states. The slab's runs have no spin, and that with the adsorbate was tested for a magnetic state.", "slab": "The sheet has the bulk crystal's lattice, and one atom is held so that it can't drift. Its cell has 32 S and 16 Mo, and one adsorbate on one side, which is 0.72 per nm².", "search": "The learned potential PET-MAD with D3 proposed poses from 80 starts and 48 further moves. DFT took a few steps in 10 trials, and went on to relax 4. The search was for the whole molecule, and didn't look for its reactions, whose products may lie much lower. Starts were put in contact, so a barrier may lie between the gas and a structure here.", "known_errors": "Against 9 measured energies of hydrocarbons, N₂ and CO on graphite or graphene, r²SCAN+rVV10 passed our check. It missed them by 0.01 eV on average (3% of their mean), and changes between like cases by 0.02 eV (7%). The other methods' errors in the energies were 6% in rev-vdW-DF2 and 6% in RPBE-D3. None of those adsorbates had Si, so this case counts as unchecked. In 76 adsorptions of molecules on silicon and, less often, its oxide and nitride, mostly weak ones, the mean differences from our values corrected to CCSD(T) were 8% (0.05 eV) for r²SCAN+rVV10, 10% for rev-vdW-DF2, 12% for ωB97M-V, 15% for RPBE-D3 and 17% for HSE06-D3. In 70 random cases, two searches that were at least as thorough as this one differed by over 0.05 eV in five (by up to 1.2 eV, or about 50%), and in a sixth only one of them found a minimum with the molecule whole. So a lower structure is missed in a few per cent or more. In 25 cases, 1.3 to 2 times the area moved the energy by 0.02 eV on average (1%), and 0.19 at most. In 27 cases on nine crystalline faces, a slab half as thick again moved it by 0.01 eV on average (1%) and 0.08 at most, but on rutile TiO₂(110) the thickness moved it by up to 0.3 eV (12%).", "adsorption_energy_eV": {"r²SCAN+rVV10": -0.27, "rev-vdW-DF2": -0.3, "RPBE-D3": -0.35, "HSE06-D3": -0.51, "ωB97M-V": -0.38}, "agreement": "The 5 functionals agree on the sign. They span 0.24 eV, or 89% of r²SCAN+rVV10's value.", "in_r²SCAN+rVV10": {"geometry": {"about": "A bond here is a distance within 0.4 Å of the sum of two covalent radii, or 0.3 Å with H.", "binding": "No atom of it is within bonding distance of the surface, and it has no ordinary hydrogen bond.", "pair_that_comes_nearest_to_a_bond_ang": {"adsorbate Si to surface S": 3.66}, "height_of_its_lowest_Si_over_the_outermost_S_ang": 3.47, "its_most_changed_bonds_free_and_adsorbed_ang": {"Si–Si": [[2.335, 2.348]], "Si–H": [[1.485, 1.486], [1.485, 1.486], [1.485, 1.486], [1.485, 1.486]]}, "largest_move_in_the_slab_but_for_H_ang": {"S": 0.0}, "shortest_distance_to_its_periodic_images_ang": 9.08}, "parts_of_the_energy_eV": {"straining_the_slab": 0.0, "straining_the_adsorbate": 0.05, "joining_the_two_in_those_shapes": -0.32}, "rVV10's_term_within_the_whole_eV": -0.23, "bader_charges_e": {"warning": "Some basins in these runs were ill defined or lay off the nuclei, so these charges are less sure than usual.", "net_on_the_adsorbate's_atoms": 0.0}, "dipole_of_the_free_adsorbate_debye": 0.0, "shift_of_the_vacuum_level_on_adsorption_eV": -0.01, "structure": {"about": "In Å, from the slab's nearest atom, with z along the outward normal.", "cell_ang": [[12.693, 0.0, 0.0], [-6.346, 10.992, 0.0], [0.0, 0.0, 24.0]], "adsorbate": ["Si -3.77 -1.01 3.47", "H -3.01 -2.06 2.74", "H -4.00 -1.48 4.86", "H -5.09 -0.85 2.81", "Si -2.59 1.02 3.47", "H -1.31 0.88 2.74", "H -2.29 1.45 4.86", "H -3.39 2.09 2.81"], "nearest_atoms_of_the_slab": ["S 0.00 0.00 0.00", "S -1.59 -2.75 0.00", "S -6.35 0.00 0.00", "S -4.77 2.75 0.00", "S -1.59 2.75 0.00", "S -4.76 -2.75 0.00", "S -3.18 0.00 0.00", "Mo -1.59 0.92 -1.55", "Mo -3.18 -1.83 -1.55", "S 1.58 2.75 0.00"]}}, "orbital_levels_from_the_vacuum_eV": {"about": "A thin slab's edges differ from a thick crystal's, and may be those of either face. An empty level within 1.2 eV of the vacuum is left out.", "r²SCAN+rVV10": {"clean_slab_over_the_whole_zone": {"highest_filled": -6.16, "lowest_empty": -4.4}, "free_adsorbate": {"highest_filled": -7.5}, "clean_slab_on_the_mesh": {"highest_filled": -6.19, "lowest_empty": -4.34}, "with_the_adsorbate_on_the_mesh": {"highest_filled": -6.16, "lowest_empty": -4.33, "shares_of_those_on_the_adsorbate": [0.01, 0.0]}}, "HSE06": {"clean_slab_over_the_whole_zone": {"highest_filled": -6.38, "lowest_empty": -4.23}, "free_adsorbate": {"highest_filled": -8.0}, "clean_slab_on_the_mesh": {"highest_filled": -6.44, "lowest_empty": -4.16}, "with_the_adsorbate_on_the_mesh": {"highest_filled": -6.44, "lowest_empty": -4.17, "shares_of_those_on_the_adsorbate": [0.0, 0.0]}}}, "runs_below": "They are those on the slab with its adsorbate, and any that ran out of memory. The references' had like inputs, and are left out with their warnings. The first steps were stopped after six on purpose, which the DFT code can call a failure.", "run_times": ["search for poses with the learned potential PET-MAD-S 1.6.0 and D3 (56 atoms): 388 s on 16 vCPUs (AMD EPYC).", "r²SCAN+rVV10 first steps from several poses in the DFT code, 3 runs (56 atoms): 305 to 421 s each on 8 vCPUs (AMD EPYC, Intel Xeon).", "r²SCAN+rVV10 relaxation, 3 runs (56 atoms): 47 to 53 s each on 8 vCPUs (AMD EPYC).", "r²SCAN+rVV10 single point, 2 runs (56 atoms): 587 to 656 s each on 8 vCPUs (AMD EPYC).", "rev-vdW-DF2 and RPBE single points (56 atoms): 59 s on 8 vCPUs (AMD EPYC).", "HSE06 single point (56 atoms): 15 s on one H200.", "ωB97M-V single point (56 atoms): 38 s on one H200."]}